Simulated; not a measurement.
{"formula": "LaMg", "space_group": "Pm-3m", "property": "phonon spectrum", "method": {"name": "harmonic phonons by finite displacements in r²SCAN", "program": "The DFT code for the forces and phonopy 4.13 for the interpolation, with our own scripts for the force constants and sums", "known_error": "In our tests on crystals that r²SCAN makes metals without moments, the entropy at 298 K was typically 2% from the measured one and at worst 13% too low (13 crystals), the highest optical frequency at Γ, without any longitudinal shift, typically 4% and at worst 14% (14), and the zone's boundary wasn't tested."}, "notes": ["The force constants are from frozen waves at 6 distinct wavevectors, on a superlattice that is at least 13 Å across. The softest waves were calculated again with more k-points.", "The electrons are smeared by 0.15 eV, which weakens any anomaly that comes from the Fermi surface.", "The sums over the modes are given whether or not the crystal survives to each temperature, and leave out anharmonicity, thermal expansion and the electrons' part.", "The k-points can move a metal's low modes far: in our tests a denser mesh raised one by half in one metal, and made a large imaginary one real in another.", "An instability that the Fermi surface causes between the calculated wavevectors could be missed, as could a weak one to a uniform strain.", "The Debye temperature is that of a Debye spectrum with the same mean frequency, and can lie far from the usual one, which rests on the sound waves.", "The dispersion's lines are in the reciprocal axes of the conventional cell, and run from Γ up to the wave that doubles the primitive cell. A point with * is interpolated, which is least sure for the lowest branches, and can make a real mode imaginary."], "structure": {"cell": {"a": 3.98}, "sites": [["La", "1a", 0, 0, 0], ["Mg", "1b", 0.5, 0.5, 0.5]], "relaxed_in": "r²SCAN", "starting_structure": "a measured one from the Crystallography Open Database"}, "values": {"has_imaginary_modes": false, "highest_frequency_cm-1": 203, "optical_frequencies_at_gamma_cm-1": [200, 200, 200], "frequencies_at_zone_boundary_cm-1": {"M": [27, 27, 66, 180, 180, 203], "X": [70, 84, 84, 159, 193, 193], "R": [111, 111, 111, 171, 171, 171]}, "dispersion_cm-1": {"(ζ, 0, 0)": {"ζ = 0": [0, 0, 0, 200, 200, 200], "ζ = 1/8*": [28, 31, 31, 195, 199, 199], "ζ = 1/4*": [51, 57, 57, 182, 197, 197], "ζ = 3/8*": [65, 77, 77, 167, 194, 194], "ζ = 1/2": [70, 84, 84, 159, 193, 193]}, "(ζ, ζ, 0)": {"ζ = 0": [0, 0, 0, 200, 200, 200], "ζ = 1/8*": [19, 41, 53, 193, 196, 199], "ζ = 1/4": [30, 64, 82, 178, 188, 198], "ζ = 3/8*": [30, 62, 68, 176, 181, 201], "ζ = 1/2": [27, 27, 66, 180, 180, 203]}, "(ζ, ζ, ζ)": {"ζ = 0": [0, 0, 0, 200, 200, 200], "ζ = 1/8*": [36, 36, 64, 191, 196, 196], "ζ = 1/4*": [66, 66, 71, 183, 186, 186], "ζ = 3/8*": [79, 96, 96, 176, 176, 180], "ζ = 1/2": [111, 111, 111, 171, 171, 171]}}, "density_of_states": {"bin_width_cm-1": 20, "percent_of_modes": [0, 4, 13, 23, 9, 1, 0, 0, 17, 32, 1]}, "mean_frequency_cm-1": 125, "mean_frequency_by_element_cm-1": {"La": 76, "Mg": 175}, "debye_temperature_of_the_mean_frequency_K": 240, "widest_gap_cm-1": 48, "branch_groups": [{"branches": 3, "range_cm-1": [0, 111], "kinetic_energy_percent": {"La": 92}}, {"branches": 3, "range_cm-1": [159, 203], "kinetic_energy_percent": {"Mg": 92}}], "zero_point_energy_meV_per_atom": 23.3, "vibrational_free_energy_meV_per_atom": {"50 K": 22, "100 K": 15, "200 K": -11, "298 K": -49, "600 K": -210, "1000 K": -482}, "vibrational_entropy_J_per_K_mol_atoms": {"50 K": 7.3, "100 K": 17.7, "200 K": 32.4, "298 K": 41.8, "600 K": 58.9, "1000 K": 71.5}, "isochoric_heat_capacity_J_per_K_mol_atoms": {"50 K": 11.1, "100 K": 18.7, "200 K": 23.0, "298 K": 24.0, "600 K": 24.7, "1000 K": 24.9}, "isochoric_specific_heat_at_298_K_J_per_g_K": 0.295, "mean_on_site_force_constant_N_per_m": {"La": 57, "Mg": 46}, "rms_displacement_along_one_axis_at_298_K_Å": {"La": 0.124, "Mg": 0.14}, "rms_displacement_along_one_axis_at_0_K_Å": {"La": 0.044, "Mg": 0.068}}, "measured": ["Measured: standard entropy 22.35 cal/(mol K) (298 K).", "Measured: standard entropy 22.35 cal/(mol K), or 46.76 J/(K·mol of atoms) (298 K)."], "ground_state": {"method": "r²SCAN", "program": "dft", "energy_above_hull_meV_per_atom": 0, "magnetic_order": "none"}, "notes_on_the_results": {"notes": ["The zone's boundary is listed only where a wave doubles the cell. The softest mode there has 76% of its kinetic energy on La and 24% on Mg. Mg moves furthest."]}, "run_times": {"this_property": ["r²SCAN single point, 2 runs (2 atoms): 8 s (3,456 k-points) and 16 s (8,192 k-points) on 4 vCPUs (AMD EPYC).", "r²SCAN single point, 8 runs: from 18 s (4 atoms, 1,728 k-points) to 54 s (8 atoms, 864 k-points) on 16 vCPUs (AMD EPYC), summing to 4.4 min.", "phonopy, phonon spectrum and thermal properties from given force constants (2 atoms): 2 s on 4 vCPUs (AMD EPYC).", "phonopy, phonon density of states from given force constants (2 atoms): 2 s on 4 vCPUs (AMD EPYC).", "phonopy, phonon dispersion from given force constants (2 atoms): 2 s on 4 vCPUs (AMD EPYC).", "Together these used 73 vCPU-minutes."]}}